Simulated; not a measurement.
{"step": "Ru(hfac)* + O* → Ru* + CF3C(O)2CHC(CF3)O*", "abbreviations": {"hfac": "hexafluoroacetylacetonate, C5HO2F6"}, "face": "Ru(0001)", "about": "Part of a network of reactions for the thermal atomic layer deposition of Ru on itself. The slab was cut from the crystal at rev-vdW-DF2's lattice (a = 2.711, c = 4.276 Å), and is 6.4 Å thick, with its lowest 50% of atoms held. In rev-vdW-DF2's tests of this slab with Cl, CO and an adatom, a finer k-mesh than the energies' moved an energy of adsorption by up to 0.01 eV (0.5%), a wider cell (where the site was the same) by 0.01 eV (0.6%), and more held layers by 0.07 eV (3.3%), where the percentages are of those energies' mean size.", "method": "Plane-wave PAW DFT in our DFT code. rev-vdW-DF2 made the structures and vibrations, from starts that learned potentials proposed, and r²SCAN+rVV10, optB88-vdW and RPBE are single points on those structures. optB88-vdW is close kin to rev-vdW-DF2, so their agreement shows little, and RPBE has no dispersion, so it binds large fragments too weakly. A star marks what is adsorbed. Each fragment is alone in its cell on a clean face, where a film that grows is crowded and rough. Energies are electronic, with no zero-point energy unless they say so. The slab is Ru100, with its lowest 50 atoms held, in a cell of 1.59 nm² by 27.5 Å, with a dipole correction. Its k-mesh is 2×2 shifted for structures and 3×3 shifted for energies, which are extrapolated from a Gaussian smearing of 0.2 eV. Each energy had a search for lower electronic states. rev-vdW-DF2's also tested for a magnet, and the other methods have spin only where it found one. Wavenumbers are with the slab held still, so by the reduced mass the stretch of a bond to one of its atoms is too low, by up to about half where that atom is much the lighter. Reactants and products are each at their lowest found, and apart, from runs that aren't among those timed here. Atoms count as bonded within 1.22 times the sum of their covalent radii plus 0.1 Å, and hollows of different stacking aren't told apart.", "search": "The learned potential PET-MAD began 32 scans, and refined the lowest, which it also tried at 24 other places. Another learned potential climbed from 32 copies of the lowest tops. A second search began from a low pose of Ru(hfac)* that DFT had relaxed. DFT tried 4 of the lowest paths, and a lower one may exist. Moves between sites and conformers are taken to be faster than the step. One calculator jumped between all these structures, which is the likely cause of any warning on its trajectory's energy.", "known_errors": ["Against 15 barriers of small molecules on Ru, Rh, Ir and NiAl, derived from measurements (three are those of functionals that match molecular beams, one of them RPBE), the mean absolute error was 0.41 eV (46% of the mean size) in rev-vdW-DF2, 0.50 (55%) in r²SCAN+rVV10, 0.35 (39%) in optB88-vdW and 0.16 (18%) in RPBE. On average rev-vdW-DF2 put the 7 from the gas 0.56 eV (77%) too low, the 5 splittings on the surface 0.29 eV (31%) too low and the 3 recombinations 0.28 eV (22%) too high. In rev-vdW-DF2, 29 differences between them of over 0.2 eV (0.87 on average) were 58% off, and 86% had the right sign. So rev-vdW-DF2 missed our pass mark (0.2 eV and 25%, with differences under 50% off and 85% right in sign). RPBE met it. Trends between faces are barely tested. No measured case had a halogen, a precursor or a large ligand, or was on Mo or a silicide.", "In all 26 whole reactions that were checked against tabulated enthalpies (of metal halides, carbonyls and RuO₄), all four methods put the way from the gaseous precursor to the film too far uphill, by a mean 1.6 to 1.9 eV a molecule (47% to 57% of the mean size). Their spread doesn't show this error, and how it's shared among the steps is unknown.", "A random 162 steps were searched again on PET-MAD alone, about three times as hard and from another seed. In rev-vdW-DF2 its top was over 0.1 eV lower (about 14% of a typical barrier) in 24, and that much higher in 11. Only 10 of the lower ones were converged saddles that lead to the products, and those were at most 0.5 eV lower.", "As a test of the program alone, VASP made r²SCAN+rVV10 single points on the same structures for 1099 steps of smaller fragments without spin. Its barriers differed from our DFT code's by a mean 0.004 eV (0.6% of their mean size), and by at most 0.03."], "outcome": "The top is a saddle that was converged on DFT's forces, with a negative curvature along its mode. DFT relaxations from its two sides gave the structures before and after it. Those could stop at 0.05 eV/Å, so either may be a shelf and no true minimum. It's the highest point of a path of several stages, not all of which DFT followed.", "top_above_the_reactants_eV": {"rev-vdW-DF2": 1.65, "r²SCAN+rVV10": 1.88, "optB88-vdW": 1.62, "RPBE": 1.38, "range": "0.50 eV, 31% of their mean size (0.26 eV without RPBE)"}, "reaction_energy_eV": {"rev-vdW-DF2": 1.07, "r²SCAN+rVV10": 1.25, "optB88-vdW": 1.06, "RPBE": 0.79, "range": "0.46 eV, 44% of their mean size (0.19 eV without RPBE)", "signs": "agree"}, "rates": {"about": "By transition-state theory, at kT/h over the highest in free energy of the top and the two sides, with no tunnelling, diffusion or count of equivalent paths. Where two fragments meet, a constant is per site, and is to be multiplied by both coverages. The adsorbate's atoms vibrate harmonically on a rigid slab, with imaginary modes and those under 50 cm⁻¹ raised to that, which understates the entropy of what is loosely bound.", "°C": [200, 300, 400], "forward": {"rev-vdW-DF2_zero_point_change_to_the_top_eV": 0.02, "rev-vdW-DF2_prefactor_over_the_top_at_300_°C_per_s": "5.5e+12", "log10_rate_constant_per_s": {"rev-vdW-DF2": [-5.0, -1.9, 0.2], "r²SCAN+rVV10": [-7.5, -4.0, -1.5], "optB88-vdW": [-4.7, -1.7, 0.5], "RPBE": [-2.2, 0.4, 2.3], "range": [5.3, 4.4, 3.8], "range_without_RPBE": [2.8, 2.3, 2.0]}}, "backward": {"rev-vdW-DF2_zero_point_change_to_the_top_eV": -0.01, "rev-vdW-DF2_prefactor_over_the_top_at_300_°C_per_s": "3.1e+12", "log10_rate_constant_per_s": {"rev-vdW-DF2": [6.3, 7.4, 8.2], "r²SCAN+rVV10": [5.8, 7.0, 7.8], "optB88-vdW": [6.6, 7.7, 8.4], "RPBE": [6.3, 7.4, 8.2], "range": [0.8, 0.7, 0.6], "range_without_RPBE": [0.8, 0.7, 0.6]}}}, "in_rev-vdW-DF2": {"apart": {"Ru(hfac)*": "Ru to 3 Ru; C to 1 Ru (×3); O to 1 Ru", "O*": "O to 3 Ru", "Ru*": "Ru to 3 Ru", "CF3C(O)2CHC(CF3)O*": "O to 1 Ru (×2); C to 1 Ru (×2); O to 2 Ru"}, "along_the_path": {"before": {"eV_against_the_top_on_the_structures_mesh": -0.45, "parting_Ru1–O7_Å": 2.2, "forming_C3–O16_Å": 1.44, "bonded": "Ru to 3 Ru; O to 1 Ru (×2); C to 1 Ru (×2); O to 2 Ru"}, "top": {"eV_against_the_top_on_the_structures_mesh": 0.0, "parting_Ru1–O7_Å": 3.12, "forming_C3–O16_Å": 1.45, "bonded": "Ru to 3 Ru; O to 1 Ru (×2); C to 1 Ru (×2); O to 2 Ru"}, "after": {"eV_against_the_top_on_the_structures_mesh": -0.06, "parting_Ru1–O7_Å": 3.51, "forming_C3–O16_Å": 1.45, "bonded": "Ru to 3 Ru; O to 1 Ru (×2); C to 1 Ru (×2); O to 2 Ru"}}, "at_the_top": {"bonds_to_the_slab_Å": {"Ru1–Ru(s)": [2.31, 2.33, 2.64], "O2–Ru(s)": [1.99], "C4–Ru(s)": [2.22], "C6–Ru(s)": [2.24], "O7–Ru(s)": [2.03], "O16–Ru(s)": [2.05, 2.35]}, "own_bonds_Å": {"O2–C3": 1.37, "C3–C4": 1.54, "C4–C6": 1.44, "C6–O7": 1.35, "C6–C8": 1.53, "C8–F9": 1.35, "C8–F10": 1.38, "C8–F11": 1.35, "C3–C12": 1.56, "C12–F13": 1.35, "C12–F14": 1.35, "C12–F15": 1.35, "C3–O16": 1.45}, "bader_charge_e": -1.66, "bader_charges_e": {"Ru1": 0.07, "O2": -0.99, "C3": 1.02, "C4": -0.13, "C6": 0.55, "O7": -1.01, "C8": 1.71, "F9": -0.61, "F10": -0.63, "F11": -0.64, "C12": 1.76, "F13": -0.63, "F14": -0.63, "F15": -0.63, "O16": -0.94}, "work_function_eV": {"clean": 5.29, "with_it": 5.46}, "d_band_centre_of_the_bonded_atoms_when_clean_eV": -1.46, "largest_move_of_a_slab_atom_Å": 0.19, "wavenumbers_cm-1": "34i 50 54 57 62 75 80 110 119 139 173 192 209 210 239 283 309 327 364 394 448 465 483 500 509 521 549 578 619 653 666 703 763 787 867 897 969 995 1024 1091 1101 1110 1131 1188 1218 1253 1356 3045", "structure_Å": "Ru1 0.00 0.00 1.79; O2 0.60 -3.75 1.88; C3 1.49 -4.67 2.37; C4 2.95 -4.22 2.20; H5 3.66 -4.90 2.67; C6 3.36 -2.83 2.21; O7 2.56 -1.76 2.08; C8 4.59 -2.48 3.03; F9 4.26 -2.20 4.30; F10 5.20 -1.35 2.54; F11 5.53 -3.45 3.06; C12 1.16 -4.88 3.88; F13 -0.10 -5.32 4.05; F14 1.30 -3.72 4.57; F15 2.01 -5.79 4.44; O16 1.29 -5.96 1.75; Ru(s) 1.03 1.20 0.07; Ru(s) -1.75 1.05 0.11; Ru(s) -0.52 -1.42 0.03; Ru(s) 0.91 -3.63 -0.09; Ru(s) 3.65 -3.68 0.16; Ru(s) 2.36 -1.33 0.10; Ru(s) -0.32 -6.02 0.05; Ru(s) 2.34 -6.05 -0.01"}}, "notes": ["Whatever has over nine atoms other than H is in a wider cell than the rest. Each energy is taken against its own cell's clean slab."], "run_times": ["a search for a fragment's poses with the learned potential PET-MAD (115 atoms): 988 s on 16 vCPUs (AMD EPYC).", "a search for a step's saddles with the learned potential PET-MAD, 2 runs (116 atoms): 4,671 to 9,009 s each on 16 vCPUs (Intel Xeon).", "rev-vdW-DF2 search for a saddle and its ends in our DFT code, with the learned potential PET-MAD choosing the steps, 2 runs (116 atoms): 2,346 to 2,379 s each on 16 vCPUs (AMD EPYC, Intel Xeon).", "rev-vdW-DF2 relaxation of a slab in our DFT code (100 atoms): 82 s on 16 vCPUs (AMD EPYC).", "rev-vdW-DF2 single point on a slab in our DFT code, with a search for lower electronic states, 2 runs (100 atoms): 43 to 1,062 s each on 16 vCPUs (AMD EPYC).", "r²SCAN+rVV10 single point on a slab in our DFT code, with a search for lower electronic states, 2 runs (100 to 116 atoms): 330 to 591 s each on 16 vCPUs (AMD EPYC).", "optB88-vdW single point on a slab in our DFT code, with a search for lower electronic states, 2 runs (100 to 116 atoms): 94 to 180 s each on 16 vCPUs (AMD EPYC).", "RPBE single point on a slab in our DFT code, with a search for lower electronic states, 2 runs (100 to 116 atoms): 73 to 97 s each on 16 vCPUs (AMD EPYC).", "searches for saddles and their ends with a learned potential, and not DFT (116 atoms): 14 s on one shared H100.", "a run of our DFT code that needed more memory (116 atoms): 434 s on 16 vCPUs (AMD EPYC).", "rev-vdW-DF2 single point on a slab in our DFT code, with a search for lower electronic states (116 atoms): 484 s on 32 vCPUs (AMD EPYC).", "rev-vdW-DF2 force constants of an adsorbate by finite differences in our DFT code, 3 runs (116 atoms): 1,401 to 4,693 s each on 16 vCPUs (AMD EPYC, Intel Xeon)."]}